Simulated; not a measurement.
{"formula": "Pb8Te", "space_group": "I4/mmm", "property": "Bader charges", "method": {"name": "r²SCAN, with Bader's analysis of the density", "program": "our DFT code", "known_error": "In our tests on over 100 crystals, our DFT code's and VASP's mean charges of an element differed by 0.01 e in the median, and by about 0.3 e at most, in perchlorates, where our DFT code's match a calculation with all the electrons."}, "notes": ["Sites are numbered by element in the order of the structure's list, and are given only where an element's atoms differ by 0.05 e or more.", "A Bader charge is not an oxidation state: in a salt it's usually smaller, and in an alloy it also counts how the atoms share the space.", "Our own script averages the atoms' charges, and gives any maximum of the density on a bond between two like atoms of a non-metal or metalloid to those atoms.", "Electrons between the atoms, as in an electride, count as an atom's unless the density has a maximum there.", "The values leave out spin–orbit coupling."], "values": {"mean_charges_e": {"Pb": 0.08, "Te": -0.64}, "charges_of_unlike_sites_e": {"Pb1": 0.12, "Pb2": 0.04}, "mean_basin_volumes_Å3": {"Pb": 30.6, "Te": 36.0}}, "structure": {"cell": {"a": 10.508, "c": 5.087}, "sites": [["Pb", "8h", 0.3304, 0.3304, 0], ["Pb", "8i", 0.3334, 0, 0], ["Te", "2a", 0, 0, 0]], "relaxed_in": "r²SCAN", "starting_structure": "a calculated one from the Alexandria database"}, "ground_state": {"method": "r²SCAN", "program": "our DFT code", "energy_above_hull_meV_per_atom": 105, "magnetic_order": "none"}, "run_times": {"this_property": ["Our DFT code, r²SCAN single point with Bader charges (9 atoms, 320 k-points): 17 s on 4 vCPUs (AMD EPYC)."]}}